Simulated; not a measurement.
{"step": "CH3NH* → CH3* + NH*", "face": "Mo₃Si(110)", "about": "Part of a network of reactions for the thermal atomic layer deposition of Mo3Si on itself. The slab was cut from the crystal at rev-vdW-DF2's lattice (a = 4.891 Å), and is 6.7 Å thick, with its lowest 44% of atoms held and Si outermost. In rev-vdW-DF2 it had the lowest surface energy of 15 endings of 5 low-index faces that aren't polar, each in its smallest cell, at chemical potentials midway between those of the film's equilibria with its two neighbouring solids. In rev-vdW-DF2's tests of this slab with Cl, CO and an adatom, a finer k-mesh than the energies' moved an energy of adsorption by up to 0.008 eV (0.5%), a wider cell (where the site was the same) by 0.005 eV (0.3%), and more held layers by 0.05 eV (3.1%), where the percentages are of those energies' mean size.", "method": "Plane-wave PAW DFT in our DFT code. rev-vdW-DF2 made the structures and vibrations, from starts that learned potentials proposed, and r²SCAN+rVV10, optB88-vdW and RPBE are single points on those structures. optB88-vdW is close kin to rev-vdW-DF2, so their agreement shows little, and RPBE has no dispersion, so it binds large fragments too weakly. A star marks what is adsorbed. Each fragment is alone in its cell on a clean face, where a film that grows is crowded and rough. Energies are electronic, with no zero-point energy unless they say so. The slab is Mo48Si24, with its lowest 32 atoms held, in a cell of 1.35 nm² by 22.5 Å, with a dipole correction. Its k-mesh is 2×2 shifted for structures and 3×3 shifted for energies, which are extrapolated from a Gaussian smearing of 0.2 eV. Each energy had a search for lower electronic states. rev-vdW-DF2's also tested for a magnet, and the other methods have spin only where it found one. Wavenumbers are with the slab held still, so by the reduced mass the stretch of a bond to one of its atoms is too low, by up to about half where that atom is much the lighter. Reactants and products are each at their lowest found, and apart, from runs that aren't among those timed here. Atoms count as bonded within 1.22 times the sum of their covalent radii plus 0.1 Å, and hollows of different stacking aren't told apart.", "search": "The learned potential PET-MAD began 18 scans and 40 guesses with the bonds half made, and refined the lowest, which it also tried at 24 other places. Another learned potential climbed from 32 copies of the lowest tops. DFT tried 3 of the lowest paths, and a lower one may exist. Moves between sites and conformers are taken to be faster than the step. One calculator jumped between all these structures, which is the likely cause of any warning on its trajectory's energy.", "known_errors": ["Against 15 barriers of small molecules on Ru, Rh, Ir and NiAl, derived from measurements (three are those of functionals that match molecular beams, one of them RPBE), the mean absolute error was 0.41 eV (46% of the mean size) in rev-vdW-DF2, 0.50 (55%) in r²SCAN+rVV10, 0.35 (39%) in optB88-vdW and 0.16 (18%) in RPBE. On average rev-vdW-DF2 put the 7 from the gas 0.56 eV (77%) too low, the 5 splittings on the surface 0.29 eV (31%) too low and the 3 recombinations 0.28 eV (22%) too high. In rev-vdW-DF2, 29 differences between them of over 0.2 eV (0.87 on average) were 58% off, and 86% had the right sign. So rev-vdW-DF2 missed our pass mark (0.2 eV and 25%, with differences under 50% off and 85% right in sign). RPBE met it. Trends between faces are barely tested. No measured case had a halogen, a precursor or a large ligand, or was on Mo or a silicide.", "A random 162 steps were searched again on PET-MAD alone, about three times as hard and from another seed. In rev-vdW-DF2 its top was over 0.1 eV lower (about 14% of a typical barrier) in 24, and that much higher in 11. Only 10 of the lower ones were converged saddles that lead to the products, and those were at most 0.5 eV lower.", "As a test of the program alone, VASP made r²SCAN+rVV10 single points on the same structures for 1099 steps of smaller fragments without spin. Its barriers differed from our DFT code's by a mean 0.004 eV (0.6% of their mean size), and by at most 0.03."], "outcome": "The top is a saddle that was converged on DFT's forces, with a negative curvature along its mode. DFT relaxations from its two sides gave the structures before and after it. Those could stop at 0.05 eV/Å, so either may be a shelf and no true minimum.", "top_above_the_reactants_eV": {"rev-vdW-DF2": 1.93, "r²SCAN+rVV10": 2.08, "optB88-vdW": 1.96, "RPBE": 2.12, "range": "0.19 eV, 9% of their mean size (0.15 eV without RPBE)"}, "reaction_energy_eV": {"rev-vdW-DF2": -0.18, "r²SCAN+rVV10": -0.16, "optB88-vdW": -0.22, "RPBE": -0.16, "range": "0.06 eV, 33% of their mean size (0.06 eV without RPBE)", "signs": "agree"}, "rates": {"about": "By transition-state theory, at kT/h over the highest in free energy of the top and the two sides, with no tunnelling, diffusion or count of equivalent paths. Where two fragments meet, a constant is per site, and is to be multiplied by both coverages. The adsorbate's atoms vibrate harmonically on a rigid slab, with imaginary modes and those under 50 cm⁻¹ raised to that, which understates the entropy of what is loosely bound.", "°C": [200, 300, 400], "forward": {"rev-vdW-DF2_zero_point_change_to_the_top_eV": -0.2, "rev-vdW-DF2_prefactor_over_the_top_at_300_°C_per_s": "2.7e+12", "log10_rate_constant_per_s": {"rev-vdW-DF2": [-6.1, -2.8, -0.5], "r²SCAN+rVV10": [-7.7, -4.1, -1.6], "optB88-vdW": [-6.5, -3.1, -0.8], "RPBE": [-8.1, -4.5, -1.9], "range": [2.0, 1.7, 1.4], "range_without_RPBE": [1.6, 1.3, 1.1]}}, "backward": {"rev-vdW-DF2_zero_point_change_to_the_top_eV": -0.07, "rev-vdW-DF2_prefactor_over_the_top_at_300_°C_per_s": "4.2e+11", "log10_rate_constant_per_s": {"rev-vdW-DF2": [-10.1, -6.3, -3.7], "r²SCAN+rVV10": [-11.4, -7.4, -4.6], "optB88-vdW": [-10.8, -6.9, -4.2], "RPBE": [-11.8, -7.7, -4.9], "range": [1.7, 1.4, 1.2], "range_without_RPBE": [1.3, 1.1, 0.9]}}}, "in_rev-vdW-DF2": {"apart": {"CH3NH*": "N to 1 Mo and 1 Si", "CH3*": "C to 1 Si", "NH*": "N to 2 Mo and 1 Si"}, "along_the_path": {"before": {"eV_against_the_top_on_the_structures_mesh": -1.95, "parting_C1–N5_Å": 1.48, "bonded": "N to 1 Mo and 1 Si"}, "top": {"eV_against_the_top_on_the_structures_mesh": 0.0, "parting_C1–N5_Å": 1.97, "bonded": "C to 1 Mo; H to 1 Mo; N to 1 Mo and 1 Si"}, "after": {"eV_against_the_top_on_the_structures_mesh": -1.6, "parting_C1–N5_Å": 3.71, "bonded": "C to 1 Mo; N to 2 Mo and 1 Si"}}, "at_the_top": {"bonds_to_the_slab_Å": {"C1–Mo(s)": [2.24], "H3–Mo(s)": [1.87], "N5–Si(s)": [1.77], "N5–Mo(s)": [2.17]}, "own_bonds_Å": {"C1–H2": 1.1, "C1–H3": 1.26, "C1–H4": 1.09, "N5–H6": 1.03}, "bader_charge_e": -1.17, "bader_charges_e": {"C1": -0.16, "H2": 0.03, "H3": -0.06, "H4": 0.04, "N5": -1.39, "H6": 0.36}, "work_function_eV": {"clean": 4.7, "with_it": 4.37}, "d_band_centre_of_the_bonded_atoms_when_clean_eV": -0.28, "largest_move_of_a_slab_atom_Å": 0.18, "wavenumbers_cm-1": "565i 189 218 301 347 467 589 689 725 816 955 1165 1322 1459 1550 2976 3057 3292", "structure_Å": "C1 0.00 0.00 1.69; H2 0.91 -0.11 2.29; H3 -0.17 -1.20 1.36; H4 -0.87 0.22 2.31; N5 0.29 1.89 1.19; H6 0.40 2.56 1.97; Mo(s) -0.14 -0.68 -0.44; Mo(s) -0.91 2.40 -0.54; Si(s) 1.57 1.55 0.01"}}, "run_times": ["a search for a fragment's poses with the learned potential PET-MAD (78 atoms): 229 s on 16 vCPUs (AMD EPYC).", "a search for a step's saddles with the learned potential PET-MAD (78 atoms): 1,535 s on 16 vCPUs (AMD EPYC).", "rev-vdW-DF2 search for a saddle and its ends in our DFT code, with the learned potential PET-MAD choosing the steps (78 atoms): 726 s on 16 vCPUs (AMD EPYC).", "rev-vdW-DF2 relaxation of a slab in our DFT code (72 atoms): 31 s on 16 vCPUs (AMD EPYC).", "rev-vdW-DF2 single point on a slab in our DFT code, with a search for lower electronic states, 3 runs (72 to 78 atoms): 19 to 450 s each on 16 vCPUs (AMD EPYC, Intel Xeon).", "r²SCAN+rVV10 single point on a slab in our DFT code, with a search for lower electronic states, 2 runs (72 to 78 atoms): 95 to 136 s each on 16 vCPUs (AMD EPYC).", "optB88-vdW single point on a slab in our DFT code, with a search for lower electronic states, 2 runs (72 to 78 atoms): 30 to 51 s each on 16 vCPUs (AMD EPYC).", "RPBE single point on a slab in our DFT code, with a search for lower electronic states, 2 runs (72 to 78 atoms): 39 to 114 s each on 16 vCPUs (AMD EPYC, Intel Xeon).", "searches for saddles and their ends with a learned potential, and not DFT (78 atoms): 23 s on one shared H100.", "rev-vdW-DF2 force constants of an adsorbate by finite differences in our DFT code (78 atoms): 554 s on 16 vCPUs (AMD EPYC)."]}